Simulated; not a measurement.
{"formula": "Ba2BiMgO6", "space_group": "Fm-3m", "property": "band gap", "method": {"name": "HSE06, without phonons or spin–orbit coupling", "program": "dft", "known_error": "In our tests HSE06 and r²SCAN disagreed on which magnets are half-metals, as on Co₂MnSi and Co₂FeSi, and we have no test of one spin's gap against measurement."}, "notes": ["HSE06 exaggerates a metal's splitting of the spins, and can make a half-metal of one that really has no such gap, or no moments.", "The calculation keeps the crystal's symmetry, so it could miss a gap that needs orbitals or charges to order, or atoms to pair.", "The remaining notes are on the crystal's structure and ground state.", "r²SCAN can give a metal moments that are too large, or that the real one lacks, and can choose the wrong order."], "caution": "The crystal's structure or ground state is in some doubt; see the notes after the results.", "values": {"band_gap_eV": 0.0, "gap_of_one_spin_eV": 3.15, "sizes_of_the_largest_moments_within_atomic_spheres_μB": {"O": 0.18}}, "structure": {"cell": {"a": 8.344}, "sites": [["Ba", "8c", 0.25, 0.25, 0.25], ["Bi", "4a", 0, 0, 0], ["Mg", "4b", 0.5, 0.5, 0.5], ["O", "24e", 0.2503, 0, 0]], "relaxed_in": "r²SCAN", "starting_structure": "a calculated one from the Open Quantum Materials Database"}, "ground_state": {"method": "r²SCAN", "program": "dft", "energy_above_hull_meV_per_atom": 69, "band_gap_eV": 0.0, "band_gap_with_spin_orbit_eV": 0.0, "magnetic_order": "ferromagnetic"}, "notes_on_the_results": {"notes": ["It is a half-metal in HSE06: the majority spin has a gap of 3.15 eV, with the Fermi level about 0.5 eV above the gap's lower edge.", "In r²SCAN it is a half-metal too.", "The remaining notes are on the crystal's structure and ground state.", "The crystal's carriers and moments are those of holes in its anions' p bands. A functional without exact exchange spreads such holes too far, and so can a hybrid on the same symmetric structure. A real crystal would probably trap them, on single anions or in bonds between two, and not be a magnetic metal."]}, "run_times": {"this_property": ["HSE06 single point with band energies (10 atoms, 5×5×5 k-mesh, bands at 4 k-points, spin-polarised): 30 s on 16 vCPUs (AMD EPYC)."]}}